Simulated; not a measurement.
{"formula": "YScIn2O6", "space_group": "R3", "property": "dielectric response", "method": {"name": "r²SCAN perturbation theory, at 0 K", "program": "dft", "known_error": "In our tests against measurements, in r²SCAN, electronic permittivities under 5, in transition metals' compounds, were typically 10% off (4 crystals), and static ones under 20 were 4% off (85, mostly measured at room temperature)."}, "notes": ["The indices and the reflectance, at normal incidence, hold well below the gap and above the vibrations, and the polarisability is by Clausius and Mossotti's relation. A single permittivity is a mean over directions, and the single index and the reflectance follow from the mean electronic permittivity. The principal indices are listed lowest first, and the birefringence is their spread.", "Tensors have x along a and y in the plane of a and b, and a Born tensor is that of the atom at its site's listed position, with a row for each direction of the field. An element's sites are numbered in the structure's order.", "The listed frequencies are harmonic, at Γ and transverse, with each degenerate set given once. Stability away from Γ wasn't calculated.", "The static permittivity is for a cell that keeps its shape, so it leaves out any part from a piezoelectric strain.", "The remaining notes are on the crystal's structure and ground state.", "The gap in r²SCAN is typically 20 to 30% too narrow, by our tests."], "caution": "Some of these results are doubtful; see the notes after them.", "structure": {"cell": {"a": 5.528, "c": 14.673}, "sites": [["Y", "3a", 0, 0, 0], ["Sc", "3a", 0, 0, 0.493], ["In", "3a", 0, 0, 0.281], ["In", "3a", 0, 0, 0.7845], ["O", "9b", 0.0136, 0.7191, 0.391], ["O", "9b", 0.0309, 0.3575, 0.5541]], "relaxed_in": "r²SCAN", "starting_structure": "a calculated one from the Alexandria database"}, "values": {"static_permittivity": 14.5, "electronic_permittivity": 4.23, "ionic_permittivity": 10.3, "refractive_index": 2.06, "principal_refractive_indices": [2.019, 2.073, 2.073], "birefringence": 0.054, "reflectance_below_the_gap": 0.119, "electronic_polarisability_Å3_per_formula_unit": 16.0, "static_permittivity_tensor": [[13.8, 0, 0], [0, 13.8, 0], [0, 0, 16.0]], "electronic_permittivity_tensor": [[4.3, 0, 0], [0, 4.3, 0], [0, 0, 4.08]], "born_charges_e": [{"site": "Y", "mean": 3.86, "tensor": [[3.98, -0.01, 0], [0.01, 3.98, 0], [0, 0, 3.62]]}, {"site": "Sc", "mean": 3.84, "tensor": [[3.94, -0.06, 0], [0.06, 3.94, 0], [0, 0, 3.63]]}, {"site": "In1", "mean": 3.37, "tensor": [[3.34, -0.09, 0], [0.09, 3.34, 0], [0, 0, 3.44]]}, {"site": "In2", "mean": 3.33, "tensor": [[3.41, 0.14, 0], [-0.14, 3.41, 0], [0, 0, 3.17]]}, {"site": "O1", "mean": -2.4, "tensor": [[-2.24, 0.05, -0.33], [0.08, -2.63, -0.4], [-0.43, -0.42, -2.32]]}, {"site": "O2", "mean": -2.4, "tensor": [[-2.26, 0.06, 0.4], [0.01, -2.65, -0.44], [0.5, -0.47, -2.29]]}], "infrared_active_frequencies_cm-1": [141, 176, 188, 199, 247, 262, 270, 304, 317, 364, 382, 399, 434, 469, 481, 549, 563, 611], "permittivity_that_each_adds": [0.01, 0.02, 0.01, 0.03, 2.56, 0.81, 0.29, 2.05, 0.81, 0.01, 0.39, 2.53, 0.39, 0.18, 0.17, 0.01, 0.0, 0.0], "other_optical_frequencies_cm-1": [], "highest_polar_longitudinal_frequency_cm-1": 641}, "ground_state": {"method": "r²SCAN", "program": "dft", "energy_above_hull_meV_per_atom": 58, "magnetic_order": "none"}, "notes_on_the_results": {"notes": ["The k-mesh may be coarse for the vibrations. It wasn't refined further, since a small error in their forces would change the static permittivity by under 4%.", "Of the 10.3 that the ions add to the mean permittivity, 2.56 comes from the vibration at 247 cm⁻¹ (kinetic energy 61% O, 19% Y and 18% In), 2.53 from that at 399 cm⁻¹ (90% O) and 2.05 from that at 304 cm⁻¹ (60% O and 37% Sc). The polar vibrations' mean frequency, weighted by what each adds and taken over inverse squares, is 304 cm⁻¹.", "The lowest optical vibration's kinetic energy is 68% In and 23% Y, and the highest one's 100% O."]}, "run_times": {"this_property": ["r²SCAN DFPT Γ-point phonons, permittivity and Born charges with their ground state (10 atoms, 4×4×4 k-mesh, further k-points of its own for the field's response): 22 s on 16 vCPUs (AMD EPYC)."]}}